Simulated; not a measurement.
{"material": "amorphous Ag₅Se₇₀Te₂₅", "nominal_atomic_percent": {"Ag": 5.0, "Se": 70.0, "Te": 25.0}, "how_its_cells_were_made": "The learned potential PET-MAD-S 1.6 cooled 6 melts of about 100 atoms (starting temperature 700 to 800 K) at 5.5 to 6 K/ps, under 1 GPa and with its pressure corrected to DFT's, to 45% of their starting temperature, and then to 300 K in a few ps. VASP, in r²SCAN+rVV10 without spin, then relaxed each glass's atoms and volume at 0 K. The melts were cooled under a load, which was chosen to bring six trial glasses near their measured densities. So fast a quench leaves more disorder than a real glass has, and the composition may really crystallise or unmix.", "cells": 5, "density": {"method": "The volume that VASP's r²SCAN+rVV10 gave after the learned potential's quench.", "known_error": "It was about 4% under the measured density in 32 chalcogenide glasses and films.", "g_per_cm3": 5.04}, "thermal_conductivity": {"method": "Calculated by the harmonic theory of Allen and Feldman, in r²SCAN+rVV10 without spin, by our plane-wave PAW DFT code. That relaxed each cell's atoms again at its volume, to 0.003 eV/Å, and found its force constants by perturbation theory, at 420 eV and Γ. They were interpolated to 4×4×4 wavevectors. The long-ranged forces of the Born charges are left out in every cell, where the filled and empty levels at that k-point, which may be a defect's, lie within 0.5 eV, and the levels there are smeared by 0.05 eV. A mode's diffusivity sums its couplings to the others by the heat flux, and we gave that sum's delta function a Gaussian's standard deviation of 0.3 to 0.32 meV, which is four spacings of the lower half of the modes. The modes have Bose–Einstein statistics, and the structure is frozen at every temperature. Anharmonicity, the long free paths of sound waves, any electrons' heat and a film's interfaces are left out.", "known_error": "It usually reads low, and it failed its check on changes. For about 35 chalcogenide glasses and films at room temperature, it gave a median of about 0.75 of the measured value, and 0.6 to 1.15 for eight in ten. Most bulk selenides read about 0.7, as did Ge₂Sb₂Te₅, the best-measured film, while one laboratory's films and two Te-rich glasses mostly read high. It followed the changes among bulk Ge–Ga–Se glasses, but among like tellurides it did worse than assuming none. Other temperatures are unchecked, and many such glasses soften or crystallise below 600 K.", "numerical_tests": "In tests on about ten chalcogenide cells, another k-point moved the value at 300 K by up to 4%, and the recommended 500 eV by about 1% at most. Leaving out the Born charges' forces lowered it by 2 to 6%. VASP's force constants, with our own sum, gave 7% more in one cell. Twice the atoms moved GeSe₂'s by −1 ± 3%.", "at_300_k_w_per_m_k": 0.14, "its_standard_error_over_the_cells": 0.004, "by_cell_at_300_k_w_per_m_k": {"1": 0.144, "2": 0.134, "3": 0.155, "4": 0.134, "5": 0.132}, "thermal_diffusivity_at_300_k_mm2_per_s": 0.106, "by_temperature_w_per_m_k": {"100 K": 0.132, "150 K": 0.137, "200 K": 0.138, "250 K": 0.139, "300 K": 0.14, "400 K": 0.14, "500 K": 0.14, "600 K": 0.141}, "notes_on_the_results": {"cautions": ["Cell 2: It had an imaginary mode of 4.1 cm⁻¹ at Γ, and was pushed along that and relaxed again."]}}, "minimum_thermal_conductivity": {"method": "Cahill and Pohl's formula, for comparison, with the speeds of sound from Voigt's averages of VASP's r²SCAN+rVV10 elastic constants. For those a learned potential proposed how the ions follow a strain.", "known_error": "It reads high. For about 35 chalcogenides, the value at 300 K was a median 1.3 times the measured one, and 1.1 to 2.1 for eight in ten. Such cells' Young's moduli average about 14% under the measured ones, so the speeds are probably a little low.", "longitudinal_and_transverse_speeds_km_per_s": [2.17, 1.14], "at_300_k_w_per_m_k": 0.25, "at_high_temperature_w_per_m_k": 0.25}, "thermodynamics": {"method": "Our harmonic sums over the same r²SCAN+rVV10 modes of our DFT code, at constant volume.", "known_error": "They weren't checked against measurements. They leave out anharmonicity, expansion, the glass transition and the configurational entropy.", "heat_capacity_j_per_g_k": {"100 K": 0.21, "150 K": 0.238, "200 K": 0.25, "250 K": 0.257, "300 K": 0.26, "400 K": 0.264, "500 K": 0.266, "600 K": 0.267}, "vibrational_entropy_at_300_k_j_per_k_and_mole_of_atoms": 46.9, "zero_point_energy_mev_per_atom": 21.1}, "vibrations": {"method": "Our sums over the same harmonic r²SCAN+rVV10 modes and Allen–Feldman diffusivities of our DFT code, with the cells pooled. A participation ratio is 1 where all atoms share a mode's energy equally.", "known_error": "They weren't checked against measurements. In four cells of various glasses, VASP's wavenumbers agreed within about 5 cm⁻¹ (root mean square). So small a cell describes the lowest band poorly, and overstates a localised mode's participation ratio.", "columns": ["per cent of the modes", "their mean diffusivity in mm²/s", "per cent of the conductivity at 300 K", "their mean participation ratio at Γ"], "by_wavenumber_per_cm": {"0 to 20": [3.8, 0.381, 13.9, 0.41], "20 to 40": [12.2, 0.247, 29.4, 0.49], "40 to 60": [14.0, 0.169, 23.1, 0.49], "60 to 80": [13.0, 0.123, 15.3, 0.44], "80 to 100": [11.0, 0.09, 9.6, 0.39], "100 to 120": [8.7, 0.054, 4.5, 0.27], "120 to 140": [5.7, 0.029, 1.6, 0.16], "140 to 160": [4.1, 0.014, 0.5, 0.08], "160 to 180": [4.1, 0.013, 0.5, 0.07], "180 to 200": [4.8, 0.012, 0.5, 0.07], "200 to 220": [5.2, 0.01, 0.5, 0.08], "220 to 240": [5.3, 0.009, 0.4, 0.08], "240 to 260": [4.8, 0.006, 0.3, 0.06], "260 to 280": [2.9, 0.002, 0.1, 0.04], "280 to 300": [0.3, 0.001, 0.0, 0.03]}}, "notes_on_the_results": {"remarks": ["One melt gave no relaxation. The relaxation stalled."]}, "run_times": ["r²SCAN+rVV10 relaxation, perturbation theory and Allen–Feldman sums in our DFT code, 5 runs (98 to 102 atoms): 3,681 to 9,831 s each on 16 vCPUs (AMD EPYC)."]}